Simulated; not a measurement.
{"formula": "Cs3Li2YBr9", "space_group": "P-3m1", "property": "relaxed structure and formation energy", "method": {"name": "r²SCAN+rVV10", "program": "dft", "known_error": "On compounds with a large volume per atom in our tests, it missed measured formation enthalpies by 0.06 eV per atom and volumes by 1.7% on average. Its competing phases and elements may have used any of our builds. Put on one zero, their energies agreed within 0.13 meV per atom in nine of ten, but about one magnetic run in fifty ended in another state."}, "notes": ["A learned potential took the relaxation's first steps, and DFT finished it. No distortion of lower symmetry was looked for, except any that an order of spins or orbitals brings, so the crystal may be unstable against one.", "The hull is built from a list of measured and predicted phases of these elements, in the same method. Most of those were relaxed by a learned potential and then loosely by DFT, which in a few left the potential's cell as it was.", "In our tests the cohesive energies of 22 transition metals missed by 0.4 eV per atom on average, and a compound carries its elements' errors in proportion.", "The states at the Fermi level are averaged over about 0.1 eV.", "A label such as Cs1 counts that element's sites, in the structure's order.", "The formation energy is relative to bcc Cs, bcc Li, hcp Y (ferromagnetic in r²SCAN+rVV10, unlike the real metal; the moments lower that metal by about 40 meV per Y atom) and solid Br₂.", "Our list of phases has no other structure of this formula, so none was compared.", "Without a U, r²SCAN+rVV10 can turn an insulating oxide or halide with moments into a metal.", "r²SCAN+rVV10 can give a metal moments that are too large, or that the real one lacks, and can choose the wrong order."], "caution": "Some of these results are doubtful; see the notes after them.", "values": {"formation_energy_eV_per_atom": -1.862, "energy_above_hull_meV_per_atom": 52, "cohesive_energy_eV_per_atom": 3.41, "band_gap_eV": 0.0, "states_at_fermi_level_per_eV_per_atom": 0.48, "unenhanced_sommerfeld_coefficient_mJ_per_K2_per_mol_of_atoms": 1.14, "density_g_per_cm3": 4.21, "volume_Å3_per_atom": 32.1, "magnetic_order": "ferromagnetic", "kind_of_order_is_decided_in_this_method": false, "net_moment_μB_per_formula_unit": 0.98, "dimensions_of_bonding": 3, "is_polar": false, "nearest_neighbours_Å": {"Li–Br": 2.64, "Y–Br": 2.76, "Cs–Br": 3.82}, "neighbours": {"Cs1": "12 Br (6 at 3.82 and 6 at 3.88 Å) [CsBr₁₂ cuboctahedron]", "Cs2": "12 Br (6 at 3.82, 3 at 3.83 and 3 at 3.90 Å) [CsBr₁₂ cuboctahedron]", "Li": "6 Br (3 at 2.64 and 3 at 2.75 Å) [LiBr₆ octahedron, angles 86 to 93°]", "Y": "6 Br at 2.76 Å [YBr₆ octahedron]", "Br1": "2 Li at 2.64 Å (180° apart) and 4 Cs (2 at 3.82 and 2 at 3.83 Å)", "Br2": "1 Li at 2.75 Å, 1 Y at 2.76 Å and 4 Cs (2 at 3.82, 1 at 3.88 and 1 at 3.90 Å)"}, "lowest_mixture_of_other_formulas": [{"formula": "Cs2LiYBr6", "space_group": "Fm-3m", "share_of_atoms": 0.667, "formation_energy_eV_per_atom": -2.098, "structure_is_from": "the Materials Project"}, {"formula": "CsBr3", "space_group": "Pnma", "share_of_atoms": 0.133, "formation_energy_eV_per_atom": -1.102, "structure_is_from": "the Materials Project"}, {"formula": "Cs3Li2Br5", "space_group": "Imm2", "share_of_atoms": 0.111, "formation_energy_eV_per_atom": -1.931, "structure_is_from": "the Materials Project"}, {"formula": "LiBr", "space_group": "Fm-3m", "share_of_atoms": 0.089, "formation_energy_eV_per_atom": -1.736, "structure_is_from": "the Materials Project"}], "energy_above_that_mixture_meV_per_atom": 52}, "structure": {"cell": {"a": 7.636, "c": 9.537}, "sites": [["Cs", "1a", 0, 0, 0], ["Cs", "2d", "1/3", "2/3", 0.3286], ["Li", "2d", "1/3", "2/3", 0.8476], ["Y", "1b", 0, 0, 0.5], ["Br", "3e", 0.5, 0, 0], ["Br", "6i", 0.1699, 0.8301, 0.6687]], "relaxed_in": "r²SCAN+rVV10", "before_relaxation": {"source": "a calculated one from the Alexandria database", "space_group": "P-3m1", "cell": {"a": 7.836, "c": 9.768}, "sites": [["Cs", "1a", 0, 0, 0], ["Cs", "2d", "1/3", "2/3", 0.3257], ["Li", "2d", "1/3", "2/3", 0.8552], ["Y", "1b", 0, 0, 0.5], ["Br", "3e", 0.5, 0, 0], ["Br", "6i", 0.1679, 0.8321, 0.6663]]}}, "notes_on_the_results": {"notes": ["Another state ties with parallel spins, which are shown by convention.", "Through its 6 Br, Li shares corners with 3 Li (Li–Br–Li 180°) and 3 Y. Through its 6 Br, Y shares corners with 6 Li. That count leaves out Cs.", "The magnetic order is undecided, since the lowest states are too close to rank with confidence.", "Its Fermi level lies about 0.2 eV below a gap of about 4.5 eV, with 1 hole between them for every 15 atoms."]}, "run_times": {"relaxation_and_ground_state": ["The learned potential PET-MAD, first guess at the structure, which DFT may not use (15 atoms): 12 s on 4 vCPUs (Intel Xeon).", "r²SCAN+rVV10 single point, 2 runs (15 atoms): 13 s (72 k-points, light settings) and 27 s (18 k-points, spin-polarised) on 4 vCPUs (Intel Xeon).", "r²SCAN+rVV10 single point, 7 runs (spin-polarised): from 10 s (15 atoms, 72 k-points, light settings) to 51 s (30 atoms, 36 k-points, light settings) on 16 vCPUs (Intel Xeon), summing to 3.2 min.", "r²SCAN+rVV10 relaxation (15 atoms, 100 k-points, spin-polarised, 5 steps): 23 s on 16 vCPUs (Intel Xeon).", "r²SCAN+rVV10 single point with band energies, 2 runs (15 atoms, 288 k-points, spin-polarised): 20 s (bands at 39 k-points) and 48 s (bands at 84 k-points) on 16 vCPUs (Intel Xeon).", "Together these used 79 vCPU-minutes."]}}